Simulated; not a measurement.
{"formula": "CuGa2", "space_group": "P4/mmm", "property": "vacancy", "of": {"defect": "Cu vacancy", "charge": 0}, "method": {"name": "r²SCAN supercell, relaxed in a fixed cell", "program": "dft", "known_error": "In 25 pure metals the vacancy's energy was 0.3 eV from the measured one on average and up to 1.1 eV off; no alloy or metallic compound was checked, and of magnetic compounds only two oxides, whose O vacancies were 0.3 and 0.9 eV too high."}, "notes": ["It is in a supercell of 48 atoms that repeats every 9.8 Å.", "In the compound the chemical potential of Cu is at most its element's, and wherever it is lower, the vacancy costs less by as much.", "The remaining notes are on the crystal's structure and ground state.", "A real form can lie above another if it is made at high pressure or temperature. DFT can also misrank two forms, as r²SCAN puts rutile above anatase, and hcp Co above bcc."], "values": {"formation_energy_with_its_atom_put_in_its_element_eV": 0.47, "the_same_with_no_atom_moved_eV": 0.7, "element_as": "fcc Cu (space group Fm-3m)", "change_of_net_moment_muB": 0.0}, "structure": {"cell": {"a": 2.815, "c": 5.749}, "sites": [["Cu", "1a", 0, 0, 0], ["Ga", "2h", 0.5, 0.5, 0.2833]], "relaxed_in": "r²SCAN", "starting_structure": "a measured one from the Crystallography Open Database"}, "ground_state": {"method": "r²SCAN", "program": "dft", "energy_above_hull_meV_per_atom": 20, "magnetic_order": "none"}, "notes_on_the_results": {"notes": ["Relaxing moves the nearest atoms: 8 Ga by 0.10 Å inwards; 4 Cu by 0.01 Å outwards.", "A learned potential (PET-OMat) gave DFT its first guess, and found no other low minimum by pushing the atoms around this vacancy.", "The remaining notes are on the crystal's structure and ground state.", "The crystal lies 20 meV per atom above another structure of this formula, one built by analogy with a form of CuAl₂, in space group Fm-3m."]}, "run_times": {"this_property": ["The learned potential PET-OMat, relaxations of a supercell with a vacancy (47 atoms, 1 defect position): 43 s on 16 vCPUs (AMD EPYC).", "r²SCAN relaxation in a fixed cell, 2 runs (3×3×3 k-mesh, 4 steps): 17 s (48 atoms) and 22 s (47 atoms) on 16 vCPUs (Intel Xeon).", "r²SCAN single point, 3 runs (47 atoms): from 14 s (3×3×3 k-mesh, spin-polarised) to 49 s (192 k-points) on 16 vCPUs, summing to 79 s.", "r²SCAN single point, 3 runs: from 4 s (3 atoms, 432 k-points) to 18 s (47 atoms, 3×3×3 k-mesh) on 4 vCPUs, summing to 35 s.", "Together these used 45 vCPU-minutes.", "Its runs, timed or not, include those on the perfect crystal, but not any shared ones behind its element's energy."]}}